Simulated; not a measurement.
{"formula": "YMg6Zn2", "space_group": "P4/mmm", "property": "electric field gradients and quadrupole couplings", "method": {"name": "r²SCAN", "program": "dft", "known_error": "In our tests on 74 crystals, 83 quadrupole couplings of various elements lay typically 10% from the measured ones, and within 25% four times in five, though small ones can be far off."}, "caution": "Some of these results are doubtful; see the notes after them.", "values": {"sites": null}, "structure": {"cell": {"a": 4.332, "c": 10.362}, "sites": [["Y", "1a", 0, 0, 0], ["Mg", "1b", 0, 0, 0.5], ["Mg", "1d", 0.5, 0.5, 0.5], ["Mg", "4i", 0, 0.5, 0.274], ["Zn", "2h", 0.5, 0.5, 0.1141]], "relaxed_in": "r²SCAN", "starting_structure": "a calculated one from the Alexandria database"}, "ground_state": {"method": "r²SCAN", "program": "dft", "energy_above_hull_meV_per_atom": 36, "magnetic_order": "none"}, "notes_on_the_results": {"notes": ["The gradients are for atoms at rest. Vzz is the tensor's principal value of largest size, in 10²¹ V/m², and η its asymmetry. C_Q is the size of eQVzz/h, for ⁶⁷Zn, which has spin 5/2 and Q = +122 mb (Stone, IAEA, INDC(NDS)-0833, 2021). A site's number counts its element's sites in the structure's order. None is given as a value, since a gradient at Zn didn't settle.", "The gradient at Zn didn't settle, since its Vzz of about −0.09 changes by 0.10 on a coarser mesh of k-points.", "Vzz at other sites: Y +3.09, Mg1 −0.20, Mg2 −0.05, Mg3 +0.57.", "At another element's site that isn't called unsure, a coarser mesh of k-points may change the gradient by up to a quarter, or by 0.04 × 10²¹ V/m² where it is small."]}, "run_times": {"this_property": ["r²SCAN single point with electric field gradients (9 atoms, 2,000 k-points): 9 s on 16 vCPUs (AMD EPYC).", "r²SCAN single point with electric field gradients (9 atoms, 968 k-points): 19 s on 4 vCPUs (AMD EPYC).", "Together these used 3.7 vCPU-minutes."]}}